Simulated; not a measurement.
{"formula": "Sc2CoAuGa4", "space_group": "Amm2", "property": "plasma frequency and Fermi velocity", "method": {"name": "r²SCAN", "program": "The DFT code and BoltzTraP2 26.3.1", "known_error": "In our tests on 28 metals, its plasma frequencies missed the measured ones by 13% in the median and were mostly too high, most of all in the magnets Fe and FeSn, at 1.7 and 2.6 times the measured."}, "notes": ["BoltzTraP2 interpolated the bands from 264 irreducible k-points. The sums over the Fermi surface are at 300 K, without spin–orbit coupling. The plasma frequency is Drude's, unscreened. All electrons are taken to have one mean free path λ, which isn't calculated. Correlations that make electrons heavier are left out.", "The remaining notes are on the crystal's structure and ground state.", "r²SCAN puts the magnetic metals Cr, Fe and Co too low in energy beside many of their compounds, so one that has been made can seem unstable, most of all where that element is among its competing phases."], "values": {"plasma_frequency_eV": 3.62, "rms_fermi_velocity_1e5_m_per_s": 4.62, "resistivity_times_mean_free_path_1e-16_ohm_m2": 18.2, "lowest_plasma_frequency_eV": 2.69, "highest_plasma_frequency_eV": 4.43, "resistivity_times_mean_free_path_along_best_axis_1e-16_ohm_m2": 12.0, "resistivity_times_mean_free_path_along_worst_axis_1e-16_ohm_m2": 31.1}, "structure": {"cell": {"a": 6.562, "b": 4.14, "c": 9.689}, "sites": [["Sc", "2a", 0, 0, 0], ["Sc", "2b", 0.5, 0, 0.1565], ["Co", "2a", 0, 0, 0.2765], ["Au", "2b", 0.5, 0, 0.869], ["Ga", "4c", 0.1889, 0, 0.7042], ["Ga", "4c", 0.2826, 0, 0.4387]], "relaxed_in": "r²SCAN", "starting_structure": "a calculated one from the Open Quantum Materials Database"}, "ground_state": {"method": "r²SCAN", "program": "dft", "energy_above_hull_meV_per_atom": 50, "magnetic_order": "none"}, "notes_on_the_results": {"notes": ["The plasma frequency is 4.43 eV along b, 3.53 along c and 2.69 along a, with a root mean square of 3.62. On their own k-mesh, these sums have 0.39 states per eV and atom at the Fermi level.", "The resistivity times λ is 12.0 × 10⁻¹⁶ Ω m² along b, 20.3 along c and 31.1 along a, with a harmonic mean of 18.2."]}, "run_times": {"this_property": ["r²SCAN single point with band energies (8 atoms, 320 k-points, bands at 108 k-points): 26 s on 4 vCPUs (AMD EPYC).", "r²SCAN single point with band energies, 2 runs (8 atoms, 320 k-points): 14 s (bands at 264 k-points) and 22 s (bands at 320 k-points) on 16 vCPUs (AMD EPYC).", "BoltzTraP2, band interpolation and Boltzmann transport, 2 runs (8 atoms, 5 bands): 4 s (108 irreducible k-points) and 5 s (264 irreducible k-points) on 4 vCPUs (AMD EPYC).", "Together these used 12 vCPU-minutes."]}}